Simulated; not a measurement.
{"material": "amorphous SiO₂/largely crystalline HfO₂ with an oxide layer of 75% Ta and 25% Ca", "family": "dipole layers between amorphous silica and largely crystalline hafnia", "design": {"dopant": "Ca", "codopant": "Ta", "share": 75}, "added_cations_1e14_per_cm2": {"Ca": 1.81, "Ta": 5.44}, "method": "Learned potentials made this structure. NEP89 quenched the two films, and PET-MAD relaxed them, and then, with every mass set to 25 u, melted the middle of the stack at 5000 K, held it at 3200 K for 4.5 ps, cooled it to 1400 K in 9 ps and then to 100 K, and relaxed it. r²SCAN at 500 eV (PAW, Γ point, dipole correction) then relaxed it for up to 12 steps, towards 0.12 eV/Å. Atoms tagged 0 stayed where the potentials put them, and those tagged 2 moved as one body. The undoped stacks' and crystalline oxides' values were calculated beforehand in the DFT code, with the same PAW files. A threshold shift is the vacuum step of a blank, which is the same stack with a layer of HfO₂, less this stack's.", "check_against_measurements": "This method missed its check: for six elements, differences between mean shifts were 0.32 V off, where 0.25 was allowed and predicting no change gives 0.44. That supports a large change's direction, and not its size. The other quantities are unchecked. No measured shift was compared for Ca.", "limits": "There is no silicon channel, gate metal or fixed charge, and the layer was put at the interface by hand. The potentials have no explicit long-range electrostatics. PET-MAD's energies favour large dipoles more than r²SCAN's do, so it probably exaggerates differences between layers. The slab's free faces can set its gap. The melt's height is fixed by an assumed volume for each oxide, which the added thickness mostly repeats.", "note": "This is one small glass. Its step scatters from glass to glass by 0.6 to 1.2 V, depending on the layer, so only the mean of many is a prediction. A state's shares are as the DFT code divides it among the atoms, and another division would give other shares.", "zero_of_the_shifts": "The blank only adds HfO₂ to HfO₂, which should shift nothing, yet its vacuum step lies 0.26 ± 0.05 V from that of the stack with no layer, for an unknown cause. So the zero of these shifts is unsure by about that much, and those from the blank were mostly more negative than the measured ones.", "threshold_shift_of_all_cells_V": {"mean": -0.268, "standard_error": 0.07, "cells": 128, "mean_from_the_stack_with_no_layer": -0.003}, "r2SCAN": {"vacuum_step_hafnia_less_silica_eV": -0.784, "slab_gap_eV": 3.578, "highest_filled_state_shares": {"Si": 0.0, "O": 0.95, "Hf": 0.05, "Ta": 0.0, "Ca": 0.0}, "lowest_empty_state_shares": {"Si": 0.01, "O": 0.34, "Hf": 0.09, "Ta": 0.56, "Ca": 0.01}, "threshold_shift_V": -0.744, "largest_force_left_eV_per_angstrom": 0.083, "dopants": {"Ca": {"effective_coordination_number": 4.63, "oxygen_bond_angstrom": 2.331, "share_of_its_oxygens_on_Si": 0.8, "share_of_its_oxygens_on_Hf": 0.5}, "Ta": {"effective_coordination_number": 5.2, "oxygen_bond_angstrom": 1.96, "share_of_its_oxygens_on_Si": 0.18, "share_of_its_oxygens_on_Hf": 0.71}}, "Si_O_Si_bridges": 42, "oxygens_on_one_Si": 12, "O_O_bonds": 0}, "structure_from_the_learned_potentials": {"cell_angstrom": [10.5, 10.5, 30.0], "elements": "Si O O O O O O O O O Si O Si O O Si Si Si O O O O Si O O O O O Si O O Si O O O Si Si O O O O O O O O Si O Si O O Si Si Si O Si Si Si Si O O Si O O Si O O O Si O O Si O O O Hf Hf Hf O O Hf Hf O O O O Hf O O O Hf O O Hf O O O Hf O O Hf Hf Hf O Hf O O O O Hf O Hf O O O Hf Hf O O O O Hf O Hf O Hf O O O O Hf O O O O O O O Hf O O O O Hf Hf Ta O Ta O Ta O O Ca O O O O Ta O O O O O O Ca O O O Ta Ta", "tags": "1011111110001011000010010010010011111100010010001011111110001100110001112112111111112222111212121212212112212222211121222121221212221121112112221111111111111111111111111", "positions_angstrom": [[6.678, 4.288, 11.545], [1.604, 3.578, 8.878], [9.049, 1.53, 9.947], [0.092, 3.267, 10.914], [7.153, 5.658, 12.245], [8.123, 9.677, 10.052], [7.073, 0.156, 12.474], [5.447, 4.651, 10.583], [5.622, 9.3, 10.74], [5.848, 6.997, 9.241], [1.526, 3.075, 7.345], [8.261, 9.441, 5.614], [9.096, 2.688, 11.072], [1.726, 1.472, 7.28], [9.625, 6.526, 12.417], [9.74, 9.258, 14.439], [8.939, 3.014, 6.26], [4.393, 4.19, 7.287], [9.164, 0.213, 7.737], [5.529, 4.785, 6.228], [4.24, 0.892, 11.095], [5.599, 0.946, 6.442], [9.341, 0.075, 6.119], [1.907, 8.056, 12.38], [7.541, 5.536, 7.798], [2.897, 3.779, 6.681], [3.647, 1.808, 13.681], [0.413, 10.182, 5.857], [8.28, 0.438, 9.057], [2.621, 5.065, 15.849], [4.138, 5.215, 8.52], [7.196, 8.347, 6.246], [2.697, 5.892, 13.44], [7.485, 8.17, 12.109], [8.889, 2.265, 12.61], [1.048, 9.413, 12.12], [1.572, 9.975, 9.608], [6.202, 3.149, 12.588], [1.435, 9.415, 8.097], [3.192, 10.084, 6.209], [8.231, 4.339, 5.557], [1.465, 1.093, 9.77], [5.116, 2.912, 7.983], [6.744, 0.899, 8.772], [8.318, 6.742, 10.051], [7.1, 5.345, 6.238], [7.702, 2.66, 7.284], [7.386, 6.855, 8.742], [2.965, 9.38, 10.213], [7.171, 6.848, 5.558], [1.426, 2.664, 10.234], [4.774, 5.909, 9.84], [3.118, 1.404, 12.199], [7.929, 3.739, 10.661], [4.403, 10.108, 10.078], [8.248, 6.751, 11.699], [7.136, 9.539, 11.308], [1.708, 10.411, 6.841], [7.702, 8.119, 7.775], [9.097, 1.572, 5.468], [4.395, 1.648, 15.167], [3.061, 0.815, 19.95], [4.488, 10.1, 8.438], [6.295, 1.896, 7.581], [0.482, 9.357, 10.597], [1.982, 0.226, 12.434], [5.653, 8.899, 6.264], [4.717, 10.113, 6.829], [10.487, 3.394, 6.771], [2.51, 2.726, 11.448], [3.216, 7.108, 12.409], [3.778, 6.632, 10.954], [4.695, 5.87, 24.532], [0.756, 5.739, 20.911], [1.519, 3.859, 17.07], [6.133, 9.373, 23.005], [9.952, 0.495, 20.458], [7.379, 3.345, 15.19], [0.359, 8.165, 14.948], [5.079, 0.4, 20.148], [10.065, 4.065, 20.487], [3.443, 0.902, 16.232], [8.538, 4.662, 19.235], [4.928, 2.33, 20.871], [2.253, 5.872, 24.48], [0.883, 2.372, 23.0], [9.945, 9.372, 24.531], [5.019, 0.623, 22.714], [4.187, 7.212, 19.304], [2.491, 0.47, 17.989], [8.568, 9.709, 20.21], [10.268, 7.622, 22.717], [1.185, 8.135, 16.849], [5.02, 7.621, 22.718], [5.485, 5.522, 14.777], [10.269, 4.123, 22.716], [7.236, 1.92, 13.65], [2.253, 2.373, 24.473], [6.322, 6.084, 20.589], [8.799, 4.121, 24.109], [6.136, 2.372, 23.01], [7.557, 2.708, 18.904], [9.945, 5.872, 24.531], [4.679, 8.194, 17.654], [6.017, 9.277, 20.896], [5.019, 4.121, 22.717], [2.294, 0.62, 22.518], [9.378, 7.179, 19.66], [0.884, 5.873, 23.006], [2.253, 9.376, 24.478], [3.547, 4.12, 24.106], [7.504, 2.375, 24.488], [7.547, 4.118, 22.524], [1.01, 10.137, 16.64], [3.004, 2.806, 20.402], [7.577, 7.994, 20.361], [7.546, 0.627, 22.525], [0.929, 2.52, 20.879], [7.546, 7.622, 22.524], [4.694, 9.371, 24.529], [3.547, 0.62, 24.103], [3.694, 4.613, 19.816], [6.133, 5.871, 23.007], [6.768, 7.985, 18.443], [3.548, 7.62, 24.107], [7.504, 9.375, 24.478], [0.936, 6.593, 18.168], [2.297, 4.124, 22.519], [0.665, 9.393, 20.903], [8.798, 7.621, 24.108], [9.947, 2.371, 24.529], [10.268, 0.621, 22.714], [1.916, 8.881, 18.599], [10.387, 5.03, 16.262], [4.694, 2.369, 24.532], [6.117, 4.012, 18.192], [7.784, 5.672, 16.828], [0.843, 7.571, 20.001], [7.504, 5.873, 24.48], [8.422, 10.076, 17.235], [9.564, 0.296, 15.023], [2.296, 7.622, 22.523], [0.884, 9.372, 23.004], [8.799, 0.622, 24.108], [6.247, 4.424, 16.186], [0.703, 2.305, 16.23], [9.98, 0.968, 16.796], [4.947, 5.988, 17.19], [9.492, 5.702, 17.789], [4.382, 10.012, 18.332], [3.159, 7.785, 16.194], [0.348, 5.946, 13.997], [8.873, 2.331, 20.426], [2.565, 2.644, 18.342], [10.148, 9.496, 12.911], [8.273, 8.615, 14.833], [7.8, 8.452, 16.789], [9.504, 7.601, 17.089], [4.298, 7.671, 13.514], [0.344, 4.225, 18.645], [6.488, 1.122, 19.035], [5.974, 8.435, 16.079], [0.26, 0.812, 18.647], [6.077, 9.087, 13.954], [5.78, 0.858, 14.758], [4.83, 3.1, 15.828], [8.699, 2.251, 17.402], [5.104, 5.581, 19.21], [3.801, 6.278, 15.058]]}, "structure_after_r2SCAN": {"cell_angstrom": [10.5, 10.5, 30.0], "elements": "Si O O O O O O O O O Si O Si O O Si Si Si O O O O Si O O O O O Si O O Si O O O Si Si O O O O O O O O Si O Si O O Si Si Si O Si Si Si Si O O Si O O Si O O O Si O O Si O O O Hf Hf Hf O O Hf Hf O O O O Hf O O O Hf O O Hf O O O Hf O O Hf Hf Hf O Hf O O O O Hf O Hf O O O Hf Hf O O O O Hf O Hf O Hf O O O O Hf O O O O O O O Hf O O O O Hf Hf Ta O Ta O Ta O O Ca O O O O Ta O O O O O O Ca O O O Ta Ta", "tags": "1011111110001011000010010010010011111100010010001011111110001100110001112112111111112222111212121212212112212222211121222121221212221121112112221111111111111111111111111", "positions_angstrom": [[6.694, 4.2, 11.523], [1.604, 3.578, 8.878], [9.087, 1.488, 9.946], [0.113, 3.24, 10.924], [7.184, 5.557, 12.245], [8.125, 9.634, 10.0], [7.135, 0.011, 12.437], [5.495, 4.613, 10.544], [5.624, 9.232, 10.728], [5.848, 6.997, 9.241], [1.526, 3.075, 7.345], [8.261, 9.441, 5.614], [9.125, 2.638, 11.07], [1.726, 1.472, 7.28], [9.662, 6.382, 12.366], [9.756, 8.833, 14.345], [8.939, 3.014, 6.26], [4.393, 4.19, 7.287], [9.164, 0.213, 7.737], [5.529, 4.785, 6.228], [4.232, 0.824, 11.083], [5.599, 0.946, 6.442], [9.341, 0.075, 6.119], [2.001, 7.991, 12.349], [7.541, 5.536, 7.798], [2.897, 3.779, 6.681], [3.664, 1.656, 13.657], [0.413, 10.182, 5.857], [8.28, 0.438, 9.057], [2.642, 4.621, 15.644], [4.138, 5.215, 8.52], [7.196, 8.347, 6.246], [2.647, 5.685, 13.306], [7.503, 8.052, 12.042], [8.913, 2.178, 12.595], [1.07, 9.289, 12.088], [1.584, 9.945, 9.607], [6.216, 3.027, 12.525], [1.435, 9.415, 8.097], [3.192, 10.084, 6.209], [8.231, 4.339, 5.557], [1.468, 1.064, 9.768], [5.116, 2.912, 7.983], [6.744, 0.899, 8.772], [8.336, 6.669, 10.025], [7.1, 5.345, 6.238], [7.702, 2.66, 7.284], [7.386, 6.855, 8.742], [2.973, 9.321, 10.187], [7.171, 6.848, 5.558], [1.443, 2.637, 10.229], [4.804, 5.875, 9.825], [3.099, 1.307, 12.183], [7.96, 3.679, 10.646], [4.407, 10.048, 10.07], [8.28, 6.635, 11.67], [7.156, 9.427, 11.256], [1.708, 10.411, 6.841], [7.702, 8.119, 7.775], [9.097, 1.572, 5.468], [4.424, 1.354, 15.108], [3.117, 0.345, 19.817], [4.488, 10.1, 8.438], [6.295, 1.896, 7.581], [0.501, 9.283, 10.566], [1.946, 0.143, 12.407], [5.653, 8.899, 6.264], [4.717, 10.113, 6.829], [10.487, 3.394, 6.771], [2.51, 2.662, 11.464], [3.217, 6.948, 12.379], [3.776, 6.549, 10.909], [4.735, 5.331, 24.374], [0.8, 5.21, 20.759], [1.557, 3.416, 16.921], [6.174, 8.834, 22.847], [9.97, -0.025, 20.337], [7.453, 3.062, 15.137], [0.391, 7.75, 14.821], [5.133, -0.103, 20.004], [10.116, 3.543, 20.337], [3.471, 0.54, 16.11], [8.593, 4.186, 19.106], [5.007, 1.829, 20.718], [2.293, 5.333, 24.323], [0.924, 1.833, 22.842], [9.986, 8.832, 24.374], [5.059, 0.084, 22.556], [4.201, 6.756, 19.197], [2.532, 0.036, 17.858], [8.609, 9.174, 20.084], [10.308, 7.083, 22.559], [1.202, 7.707, 16.731], [5.06, 7.082, 22.56], [5.493, 5.13, 14.656], [10.309, 3.584, 22.558], [7.228, 1.751, 13.563], [2.293, 1.833, 24.315], [6.35, 5.56, 20.477], [8.84, 3.581, 23.951], [6.177, 1.832, 22.852], [7.561, 2.237, 18.805], [9.986, 5.332, 24.374], [4.696, 7.75, 17.547], [6.057, 8.751, 20.74], [5.059, 3.581, 22.56], [2.335, 0.08, 22.36], [9.456, 6.673, 19.507], [0.925, 5.333, 22.848], [2.294, 8.836, 24.32], [3.587, 3.58, 23.948], [7.544, 1.835, 24.33], [7.587, 3.578, 22.367], [1.066, 9.704, 16.521], [3.052, 2.316, 20.274], [7.625, 7.474, 20.221], [7.587, 0.088, 22.367], [0.974, 2.001, 20.724], [7.586, 7.082, 22.366], [4.734, 8.832, 24.371], [3.587, 0.081, 23.945], [3.725, 4.136, 19.694], [6.174, 5.331, 22.85], [6.784, 7.48, 18.335], [3.588, 7.081, 23.949], [7.544, 8.836, 24.32], [1.03, 6.108, 18.035], [2.337, 3.584, 22.361], [0.695, 8.869, 20.751], [8.839, 7.082, 23.95], [9.988, 1.831, 24.371], [10.308, 0.082, 22.556], [1.979, 8.416, 18.468], [10.425, 4.594, 16.138], [4.735, 1.83, 24.374], [6.173, 3.614, 18.091], [7.82, 5.369, 16.744], [0.943, 7.058, 19.874], [7.544, 5.334, 24.322], [8.481, 9.541, 17.15], [9.57, -0.147, 14.969], [2.337, 7.082, 22.365], [0.924, 8.833, 22.846], [8.84, 0.082, 23.95], [6.274, 4.105, 16.114], [0.703, 1.863, 16.145], [9.99, 0.508, 16.718], [4.968, 5.568, 17.071], [9.568, 5.259, 17.701], [4.429, 9.58, 18.173], [3.181, 7.352, 16.096], [0.324, 5.508, 13.894], [8.906, 1.82, 20.276], [2.581, 2.191, 18.224], [10.163, 9.225, 12.849], [8.299, 8.168, 14.735], [7.836, 7.927, 16.683], [9.6, 7.155, 16.977], [4.344, 7.373, 13.489], [0.382, 3.756, 18.496], [6.552, 0.613, 18.903], [5.998, 8.012, 15.981], [0.279, 0.324, 18.545], [6.114, 8.846, 13.917], [5.808, 0.6, 14.656], [4.876, 2.767, 15.821], [8.68, 1.766, 17.302], [5.122, 5.125, 19.1], [3.811, 5.894, 14.93]]}, "run_times": ["melt and quench of 2 cells with the learned potential PET-MAD, 64 runs (169 atoms): 2,121 to 4,996 s each on 4 vCPUs (AMD EPYC, Intel Xeon).", "r²SCAN relaxation, 128 runs (169 atoms): 104 to 1,045 s each on 16 vCPUs (AMD EPYC, Intel Xeon).", "HSE06 single point, 4 runs (169 atoms): 406 to 755 s each on 16 vCPUs (AMD EPYC)."]}